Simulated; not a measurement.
{"formula": "C", "space_group": "Fd-3m", "property": "point defect", "of": {"defect": "Mg on C's site"}, "method": {"name": "r²SCAN supercell at one k-point, searched from several starting structures in PBEsol, corrected for its size, and set against HSE06's band edges, with the energies of the states that are stable or nearly so from a larger supercell of 280 atoms", "program": "VASP 6.6.1, with our DFT code for the band edges and the permittivity, and pydefect 0.10.1 for the correction", "known_error": "This sort of defect wasn't checked systematically, but donors' levels deeper than 0.1 eV were 0.4 eV from measured ones on average, and anion vacancies' 0.6 eV; formation energies were 0.5 eV off for Schottky and Frenkel pairs, nearly all in halides, and a like calculation of neutral oxygen vacancies was 0.8 eV off; those tests had no larger supercell."}, "notes": ["The remaining notes are on the crystal's structure and ground state.", "A real form can lie above another if it is made at high pressure or temperature. DFT can also misrank two forms, as r²SCAN puts rutile above anatase, and hcp Co above bcc.", "The gap in r²SCAN is typically 20 to 30% too narrow, by our tests."], "caution": "Some of these results are doubtful; see the notes after them.", "structure": {"origin_choice": 2, "cell": {"a": 3.56}, "sites": [["C", "8a", 0.125, 0.125, 0.125]], "relaxed_in": "r²SCAN", "starting_structure": "a measured one from the Crystallography Open Database"}, "values": {"host_band_gap_eV": 5.3, "stable_charges": null, "transition_levels": [{"charges": "+1/0", "above_valence_band_eV": null, "below_conduction_band_eV": null}, {"charges": "0/-1", "above_valence_band_eV": 2.26, "below_conduction_band_eV": 3.05}, {"charges": "-1/-2", "above_valence_band_eV": 3.14, "below_conduction_band_eV": 2.16}], "formation_energy_with_fermi_level_at_valence_band_top_eV": {"+1": null, "0": 11.28, "-1": 13.54, "-2": 16.68}, "formation_energy_with_fermi_level_in_mid_gap_eV": 10.88, "growth_for_these_energies": {"favours_the_defect": "most", "chemical_potentials_from_elements_at_0_K_eV": {"Mg": 0.0, "C": 0.0}, "in_equilibrium_with": ["the phases into which the crystal would decompose, in its place", "elemental C", "elemental Mg"]}, "unpaired_electrons": {"+1": 3, "0": 2, "-1": 1, "-2": 0}}, "ground_state": {"method": "r²SCAN", "program": "our DFT code", "energy_above_hull_meV_per_atom": 113, "magnetic_order": "none"}, "notes_on_the_results": {"notes": ["Charges from +4 to −2 were calculated, in a supercell of 128 atoms whose images lie 10.1 Å apart. There, at one mean-value k-point, away from Γ, VASP relaxed 21 defect structures with PBEsol, and then, with r²SCAN, the best at each charge that the defect held. A relaxation stops, often at its first step in the second functional, once it is predicted to gain under 4 meV more in the first or 8 meV in the second, and that gain is counted. One that runs out of steps may have up to 50 meV left. The size correction (after Kumagai and Oba) uses a static permittivity of 5.8.", "Aligned by the mean electrostatic potential, HSE06's valence-band top lies 0.60 eV below r²SCAN's, and its conduction-band bottom 0.38 eV above r²SCAN's, whose gap is 4.32 eV with the supercell's settings. Unless it is said below, a deep level stays put while those edges move, so its depth changes by that edge's shift.", "With r²SCAN, VASP also relaxed the states that are stable or nearly so in a larger supercell, of 280 atoms whose images lie 12.8 Å apart, and corrected them likewise. That changed their energies by −0.10 eV at +2, −0.19 eV at +1, +0.06 eV at 0, −0.18 eV at −1 and −0.49 eV at −2. The results include those changes, while the structures, the relaxation that follows a capture and any other state's energy are the first cell's. Counting from the valence-band top, the first cell alone gave (+2/+1) at 0.03 eV; (+1/0) at 1.23 eV; (0/−1) at 2.50 eV; (−1/−2) at 3.45 eV. Not all of that is settled. A still larger cell might move (+1/0), (0/−1), (−1/−2) and the formation energy by up to as much again, either way.", "At a charge of −2, it has 4 C at 1.81 Å, where C had 4 C at 1.54 Å. At a charge of −1, with one unpaired electron and 54% of the atoms' spin on two C, it has 4 C at 1.83 Å, where C had 4 C at 1.54 Å. At a charge of 0, with two unpaired electrons and 48% of the atoms' spin on two C and one Mg, it has 4 C at 1.84 Å, where C had 4 C at 1.54 Å. At a charge of +1, with three unpaired electrons and 64% of the atoms' spin on four C and one Mg, it has 4 C at 1.85 Å, where C had 4 C at 1.54 Å.", "These energies put the crystal 113 meV per atom above its competing phases of other formulas, so it is taken as level with them, which narrows the chemical potentials' range or fixes them.", "No figures are given for its capture of an electron at a charge of 0, since the larger supercell changed the energies of the two charges very unequally, but the atoms' relaxation between them was calculated only in the smaller one.", "This method gives each carrier all of its band edge's move from r²SCAN to HSE06, or none of it, though a carrier may really take a part. Carriers that several atoms near the defect share, or that spread widely only in the larger supercell, are given none, which may leave the calculated state too low at a charge of +4, +3, +2, +1, 0 and −1. So the energy at a charge of +4, +3, +2 or +1 turns on that, and isn't settled. That leaves the list of stable charges and the level (+1/0) unsettled.", "These numbers aren't settled, and are only for information. The charges that came out stable are +1, 0, −1 and −2. With the Fermi level at the valence-band top, the formation energy came out at 12.88 eV at a charge of +4, 10.89 eV at +3, 9.85 eV at +2 and 9.79 eV at +1. Counted from the valence-band top, the runs put the level (+1/0) at 1.48 eV.", "No growth is in equilibrium with so unstable a crystal. Its own atoms' chemical potentials are on average 0.11 eV higher than those that are used, and one element's may be many times that, which would shift the formation energies, but not the levels. The supercell's shape and volume were held, and the strain around this Mg reaches its images, so the formation energies may be too high or too low.", "The size correction reaches 1.5 eV in the first supercell, so the energy at a charge of −2 is less sure. Each charge's spin was chosen at a k-point that splits degenerate levels, and in PBEsol unless another came close there, so a higher one may be the true one. Only the nearest neighbours are listed, so longer bonds may be left out. HSE06 often makes so wide a gap too narrow, by a few tenths of an eV or, in the widest, by over 2 eV, so levels may lie further from one edge or both than is given, and one just inside the true gap may be missed. The edges' error also passes into the formation energies of charged states, and of those with a shallow or localised carrier.", "The functionals HSE06 and DD-RSH-CAM agree that this defect can turn positive (a donor level) or negative (an acceptor level), and that it is stable at a charge of +1, 0, −1 and −2. A level counts here however deep it is, and needn't dope the crystal. The defect has no settled list of charges in r²SCAN. Of the levels that can be compared, (0/−1) differs most: r²SCAN, HSE06 and DD-RSH-CAM put it 43%, 40% and 42% of the way up their gaps, and differ by 3% of the gap. Levels that aren't settled in r²SCAN are left out of this comparison, and the functionals may differ more on those. These results aren't independent: each hybrid starts from r²SCAN's structures and spins and tries no other charge, and r²SCAN takes HSE06's band edges.", "The remaining notes are on the crystal's structure and ground state.", "Another structure of this formula, a measured one (COD 1200018) in space group R-3m, whose strongest bonds, judged by their lengths, form layers, lies 113 meV per atom below the crystal."]}, "run_times": {"this_property": ["Our DFT code, r²SCAN single point (2 atoms, 9×9×9 k-mesh): 3 s on 4 vCPUs (AMD EPYC).", "Our DFT code, HSE06 single point with band energies (2 atoms, 432 k-points, bands at 2 k-points): 3 s on 16 vCPUs (Intel Xeon).", "Our DFT code, r²SCAN single point with band energies (2 atoms, 12×12×12 k-mesh, bands at 4 k-points): 2 s on 4 vCPUs (AMD EPYC).", "Our DFT code, r²SCAN DFPT Γ-point phonons, permittivity and Born charges with their ground state (2 atoms, 9×9×9 k-mesh, further k-points of its own for the field's response): 4 s on 4 vCPUs (AMD EPYC).", "pydefect, finite-size charge corrections, 31 runs: 1 to 3 s each on 4 vCPUs (AMD EPYC), summing to 65 s.", "Its runs, timed or not, include those on the perfect crystal, and any on an element, but not those behind its hull of competing phases."]}}